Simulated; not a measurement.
{"material": "amorphous SiO₂/largely crystalline HfO₂ with an oxide layer of 50% P and 50% U", "family": "dipole layers between amorphous silica and largely crystalline hafnia", "design": {"dopant": "U", "codopant": "P", "share": 50}, "added_cations_1e14_per_cm2": {"P": 3.63, "U": 3.63}, "method": "Learned potentials made this structure. NEP89 quenched the two films, and PET-MAD relaxed them, and then, with every mass set to 25 u, melted the middle of the stack at 5000 K, held it at 3200 K for 4.5 ps, cooled it to 1400 K in 9 ps and then to 100 K, and relaxed it. r²SCAN at 500 eV (PAW, Γ point, dipole correction) then relaxed it for up to 12 steps, towards 0.12 eV/Å. Atoms tagged 0 stayed where the potentials put them, and those tagged 2 moved as one body. The undoped stacks' and crystalline oxides' values were calculated beforehand in the DFT code, with the same PAW files. A threshold shift is the vacuum step of a blank, which is the same stack with a layer of HfO₂, less this stack's. In trials with P alone, no chain of bonds joined the silica to the hafnia in 3 of 16 cells. The shift of such a cell is that of two separate faces with the oxide between them, and not of a bonded gate stack.", "check_against_measurements": "This method missed its check: for six elements, differences between mean shifts were 0.32 V off, where 0.25 was allowed and predicting no change gives 0.44. That supports a large change's direction, and not its size. The other quantities are unchecked. No measured shift was compared for P. No measured shift was compared for U.", "limits": "There is no silicon channel, gate metal or fixed charge, and the layer was put at the interface by hand. The potentials have no explicit long-range electrostatics. PET-MAD's energies favour large dipoles more than r²SCAN's do, so it probably exaggerates differences between layers. The slab's free faces can set its gap. The melt's height is fixed by an assumed volume for each oxide, which the added thickness mostly repeats.", "note": "This is one small glass. Its step scatters from glass to glass by 0.6 to 1.2 V, depending on the layer, so only the mean of many is a prediction. A state's shares are as the DFT code divides it among the atoms, and another division would give other shares.", "zero_of_the_shifts": "The blank only adds HfO₂ to HfO₂, which should shift nothing, yet its vacuum step lies 0.26 ± 0.05 V from that of the stack with no layer, for an unknown cause. So the zero of these shifts is unsure by about that much, and those from the blank were mostly more negative than the measured ones.", "threshold_shift_of_all_cells_V": {"mean": -0.467, "standard_error": 0.073, "cells": 119, "mean_from_the_stack_with_no_layer": -0.19}, "r2SCAN": {"vacuum_step_hafnia_less_silica_eV": -2.185, "slab_gap_eV": 0.892, "highest_filled_state_shares": {"Si": 0.01, "O": 0.94, "Hf": 0.0, "P": 0.04, "U": 0.02}, "lowest_empty_state_shares": {"Si": 0.0, "O": 0.11, "Hf": 0.01, "P": 0.0, "U": 0.88}, "threshold_shift_V": 0.043, "largest_force_left_eV_per_angstrom": 0.749, "dopants": {"P": {"effective_coordination_number": 3.9, "oxygen_bond_angstrom": 1.537, "share_of_its_oxygens_on_Si": 0.44, "share_of_its_oxygens_on_Hf": 0.25}, "U": {"effective_coordination_number": 5.49, "oxygen_bond_angstrom": 2.089, "share_of_its_oxygens_on_Si": 0.09, "share_of_its_oxygens_on_Hf": 0.74}}, "Si_O_Si_bridges": 42, "oxygens_on_one_Si": 12, "O_O_bonds": 0}, "structure_from_the_learned_potentials": {"cell_angstrom": [10.5, 10.5, 30.0], "elements": "Si Si O O O Si O Si Si O O Si O O Si O O O O O O Si O O Si Si Si Si O O O Si O O O O Si O Si O O O O O Si O O O Si O O Si O Si O O Si O O O Si O Si O O O O O Si O Si O Hf O Hf O O O O O O O O O Hf Hf Hf Hf O O O O O O O Hf Hf Hf O O O O O Hf Hf O O O O Hf O Hf O O O Hf O Hf Hf O Hf O O Hf O O O O Hf Hf Hf O Hf O O O O O Hf O Hf O O O O O P O O U O O O O O O O O P U P O O O O U O O O O P O O U", "tags": "110100111011100001001011010000100110001000000011011111000101111100111011111111111121212121222112112221222221222212122122121212212121112121111222111111111111111111111111111111", "positions_angstrom": [[9.859, 6.766, 14.815], [5.725, 7.559, 9.372], [6.332, 1.3, 5.049], [3.729, 4.152, 11.199], [5.314, 8.679, 8.256], [4.929, 1.329, 5.902], [4.252, 10.482, 9.823], [7.876, 4.091, 10.437], [2.316, 9.842, 13.586], [9.841, 3.925, 6.776], [5.09, 3.808, 13.354], [8.95, 1.346, 11.648], [1.1, 3.708, 11.326], [1.359, 10.039, 5.295], [8.41, 9.022, 7.243], [3.289, 8.158, 5.476], [5.456, 6.79, 6.272], [9.327, 2.542, 15.832], [3.045, 9.826, 7.488], [9.927, 9.384, 6.814], [4.576, 6.526, 9.844], [8.284, 3.799, 7.237], [4.83, 1.889, 11.504], [0.923, 10.435, 14.217], [10.483, 0.13, 5.94], [9.461, 6.657, 11.691], [7.74, 1.018, 5.823], [6.879, 6.454, 6.966], [4.402, 2.863, 5.982], [0.426, 1.409, 6.811], [10.457, 1.326, 11.011], [3.821, 6.833, 6.255], [3.861, 0.31, 5.212], [8.317, 2.668, 11.0], [0.48, 5.762, 15.503], [8.003, 7.577, 6.638], [0.567, 2.962, 7.202], [3.082, 6.84, 7.733], [0.961, 2.402, 10.317], [7.867, 2.301, 6.81], [8.279, 9.181, 8.835], [9.19, 0.723, 5.069], [6.716, 6.516, 8.586], [3.444, 5.372, 5.628], [4.472, 10.071, 8.262], [1.948, 3.514, 6.628], [8.96, 1.731, 13.247], [2.413, 1.692, 10.298], [2.856, 9.693, 5.858], [9.686, 6.382, 13.259], [6.321, 4.173, 10.955], [3.465, 5.821, 8.9], [6.365, 8.486, 10.528], [8.34, 2.543, 14.513], [8.104, 3.951, 8.829], [0.556, 2.949, 8.82], [3.469, 4.04, 6.578], [2.316, 6.05, 12.254], [7.447, 10.14, 6.605], [8.646, 7.923, 11.198], [5.075, 3.487, 11.764], [3.036, 0.144, 12.375], [2.281, 4.8, 11.18], [8.799, 5.33, 11.002], [3.98, 4.497, 8.083], [5.157, 0.792, 7.436], [2.13, 5.439, 9.706], [8.096, 0.068, 11.088], [3.629, 0.89, 11.012], [7.414, 4.981, 6.542], [7.888, 9.098, 10.43], [0.458, 7.165, 11.205], [7.57, 6.161, 20.922], [7.514, 9.866, 18.874], [5.911, 3.924, 15.096], [3.288, 9.807, 14.923], [5.832, 2.465, 21.289], [5.898, 5.777, 15.929], [1.393, 2.463, 18.976], [3.835, 4.658, 19.061], [6.284, 5.311, 18.476], [0.69, 7.533, 19.378], [2.387, 9.41, 24.943], [5.963, 7.731, 21.232], [2.385, 2.726, 23.417], [5.625, 3.703, 19.578], [5.885, 7.975, 23.423], [2.963, 2.787, 17.754], [4.136, 6.572, 22.937], [8.381, 4.605, 17.281], [9.387, 9.406, 24.948], [7.635, 9.094, 23.13], [2.385, 1.35, 24.89], [9.339, 7.63, 21.294], [0.013, 8.261, 15.037], [4.138, 0.061, 24.515], [2.388, 8.886, 19.498], [7.475, 6.606, 17.203], [2.386, 6.6, 24.892], [0.636, 9.093, 23.127], [0.638, 6.573, 22.936], [9.089, 8.16, 17.493], [0.635, 3.844, 23.124], [5.886, 2.727, 23.417], [7.637, 0.059, 24.516], [2.383, 4.158, 24.944], [7.634, 6.574, 22.937], [7.718, 7.293, 19.297], [4.134, 1.322, 22.933], [7.636, 5.31, 24.516], [0.638, 1.322, 22.932], [9.386, 2.726, 23.417], [2.517, 6.102, 16.936], [5.887, 4.155, 24.946], [2.481, 2.326, 21.338], [4.135, 5.31, 24.518], [7.637, 1.322, 22.933], [5.843, 8.675, 19.453], [0.636, 5.309, 24.515], [9.386, 6.597, 24.89], [0.847, 1.347, 20.554], [4.136, 3.844, 23.129], [2.506, 7.746, 21.273], [9.386, 7.976, 23.421], [9.421, 2.304, 21.255], [4.139, 9.096, 23.126], [9.386, 1.346, 24.886], [5.74, 5.116, 21.039], [2.387, 7.976, 23.42], [4.085, 0.991, 20.849], [0.637, 0.061, 24.513], [2.094, 5.152, 21.007], [3.793, 6.088, 20.862], [4.362, 2.079, 19.151], [5.885, 9.404, 24.951], [9.559, 1.47, 18.737], [9.386, 4.156, 24.944], [4.557, 3.73, 16.712], [4.52, 5.929, 17.531], [9.249, 5.109, 20.606], [0.423, 6.165, 20.848], [5.887, 1.344, 24.884], [7.636, 3.844, 23.127], [5.883, 6.595, 24.892], [4.231, 9.839, 19.554], [0.329, 5.159, 17.983], [10.037, 9.658, 14.462], [4.93, 10.437, 16.695], [6.867, 1.853, 14.932], [9.263, 3.097, 17.885], [7.528, 2.965, 19.401], [6.867, 9.212, 15.154], [2.79, 9.201, 17.355], [2.687, 8.17, 10.705], [9.317, 9.51, 13.191], [9.297, 10.369, 15.615], [1.915, 8.32, 13.08], [4.009, 7.263, 19.205], [3.432, 10.232, 16.446], [9.428, 8.847, 19.248], [1.895, 7.496, 11.727], [0.659, 10.053, 19.148], [9.232, 10.272, 20.865], [2.779, 1.117, 16.645], [5.85, 7.794, 17.56], [7.743, 1.2, 20.696], [2.298, 10.424, 20.891], [7.783, 4.047, 14.332], [1.687, 3.799, 16.475], [6.159, 0.023, 20.91], [1.244, 5.246, 16.769], [7.32, 1.482, 17.386], [8.45, 6.652, 15.507], [7.128, 0.027, 16.301]]}, "structure_after_r2SCAN": {"cell_angstrom": [10.5, 10.5, 30.0], "elements": "Si Si O O O Si O Si Si O O Si O O Si O O O O O O Si O O Si Si Si Si O O O Si O O O O Si O Si O O O O O Si O O O Si O O Si O Si O O Si O O O Si O Si O O O O O Si O Si O Hf O Hf O O O O O O O O O Hf Hf Hf Hf O O O O O O O Hf Hf Hf O O O O O Hf Hf O O O O Hf O Hf O O O Hf O Hf Hf O Hf O O Hf O O O O Hf Hf Hf O Hf O O O O O Hf O Hf O O O O O P O O U O O O O O O O O P U P O O O O U O O O O P O O U", "tags": "110100111011100001001011010000100110001000000011011111000101111100111011111111111121212121222112112221222221222212122122121212212121112121111222111111111111111111111111111111", "positions_angstrom": [[10.053, 6.528, 14.484], [5.721, 7.555, 9.364], [6.332, 1.3, 5.049], [3.737, 4.16, 11.361], [5.314, 8.679, 8.256], [4.929, 1.329, 5.902], [4.231, 10.378, 9.814], [7.866, 4.037, 10.406], [2.163, 9.731, 13.302], [9.841, 3.925, 6.776], [5.282, 3.419, 13.231], [9.029, 1.3, 11.584], [1.129, 3.63, 11.328], [1.359, 10.039, 5.295], [8.41, 9.022, 7.243], [3.289, 8.158, 5.476], [5.456, 6.79, 6.272], [9.758, 2.296, 15.837], [3.045, 9.826, 7.488], [9.927, 9.384, 6.814], [4.593, 6.497, 9.852], [8.284, 3.799, 7.237], [4.825, 1.814, 11.303], [0.846, 10.256, 14.125], [10.483, 0.13, 5.94], [9.521, 6.614, 11.428], [7.74, 1.018, 5.823], [6.879, 6.454, 6.966], [4.402, 2.863, 5.982], [0.426, 1.409, 6.811], [10.495, 1.255, 10.883], [3.821, 6.833, 6.255], [3.861, 0.31, 5.212], [8.358, 2.68, 11.105], [0.624, 5.385, 15.069], [8.003, 7.577, 6.638], [0.567, 2.962, 7.202], [3.082, 6.84, 7.733], [0.986, 2.377, 10.259], [7.867, 2.301, 6.81], [8.279, 9.181, 8.835], [9.19, 0.723, 5.069], [6.716, 6.516, 8.586], [3.444, 5.372, 5.628], [4.472, 10.071, 8.262], [1.948, 3.514, 6.628], [9.238, 1.476, 13.208], [2.444, 1.706, 10.135], [2.856, 9.693, 5.858], [10.023, 6.28, 12.917], [6.295, 4.092, 10.832], [3.486, 5.818, 8.884], [6.384, 8.457, 10.536], [8.759, 2.241, 14.537], [8.104, 3.951, 8.829], [0.556, 2.949, 8.82], [3.469, 4.04, 6.578], [2.225, 6.105, 12.086], [7.447, 10.14, 6.605], [8.707, 7.939, 11.175], [5.092, 3.37, 11.632], [2.895, 0.168, 12.22], [2.283, 4.748, 11.155], [8.73, 5.323, 10.892], [3.98, 4.497, 8.083], [5.157, 0.792, 7.436], [2.174, 5.313, 9.659], [8.132, 0.036, 11.102], [3.582, 0.859, 10.892], [7.414, 4.981, 6.542], [7.895, 9.078, 10.413], [0.444, 7.05, 10.712], [7.49, 5.012, 20.1], [7.712, 9.14, 18.246], [6.227, 3.422, 14.862], [3.255, 9.422, 14.496], [5.919, 1.45, 20.473], [6.078, 5.298, 15.521], [1.174, 1.89, 18.414], [3.87, 4.026, 18.411], [6.408, 4.801, 18.122], [0.954, 6.824, 18.708], [2.496, 8.455, 24.289], [6.006, 6.613, 20.624], [2.494, 1.771, 22.763], [5.736, 2.803, 18.575], [5.993, 7.02, 22.769], [2.835, 2.375, 17.343], [4.244, 5.617, 22.283], [8.64, 4.296, 17.085], [9.495, 8.451, 24.294], [7.743, 8.139, 22.476], [2.493, 0.395, 24.236], [9.656, 6.912, 20.631], [0.19, 7.982, 14.927], [4.246, -0.894, 23.861], [2.57, 8.157, 18.893], [7.656, 6.111, 16.686], [2.494, 5.646, 24.238], [0.744, 8.139, 22.473], [0.747, 5.618, 22.282], [9.447, 7.242, 17.111], [0.744, 2.889, 22.47], [5.994, 1.772, 22.763], [7.745, -0.896, 23.862], [2.492, 3.204, 24.29], [7.742, 5.619, 22.283], [7.842, 6.643, 18.858], [4.243, 0.368, 22.279], [7.744, 4.355, 23.862], [0.746, 0.367, 22.278], [9.494, 1.771, 22.763], [2.799, 5.748, 16.278], [5.995, 3.2, 24.292], [2.469, 1.464, 20.684], [4.244, 4.355, 23.864], [7.745, 0.367, 22.279], [6.002, 7.88, 19.036], [0.745, 4.354, 23.861], [9.494, 5.642, 24.236], [0.791, 0.434, 19.997], [4.244, 2.889, 22.475], [2.547, 6.833, 20.65], [9.494, 7.021, 22.767], [9.548, 1.574, 20.662], [4.247, 8.141, 22.472], [9.494, 0.391, 24.232], [5.734, 4.017, 20.392], [2.495, 7.022, 22.766], [4.068, 0.288, 20.218], [0.745, -0.894, 23.859], [2.269, 4.257, 20.416], [3.969, 5.187, 20.238], [4.129, 1.437, 18.577], [5.994, 8.449, 24.297], [9.312, 0.905, 18.231], [9.495, 3.202, 24.29], [5.049, 3.033, 16.536], [4.702, 5.444, 17.036], [9.584, 4.398, 19.723], [0.75, 5.454, 20.218], [5.995, 0.389, 24.23], [7.745, 2.889, 22.473], [5.991, 5.64, 24.238], [4.442, 9.138, 19.085], [0.935, 4.398, 17.409], [10.052, 9.382, 14.508], [4.992, 9.997, 16.155], [7.309, 1.532, 15.103], [9.624, 2.86, 17.887], [7.787, 2.827, 19.178], [7.201, 8.786, 15.294], [2.924, 8.735, 16.893], [2.678, 8.124, 10.413], [9.126, 9.22, 13.394], [9.454, 10.022, 15.778], [1.604, 8.356, 12.633], [4.148, 6.605, 18.698], [3.493, 9.825, 15.992], [9.653, 8.048, 18.786], [1.8, 7.462, 11.363], [0.764, 9.38, 18.498], [9.463, 9.598, 20.265], [2.81, 0.681, 16.246], [5.958, 7.231, 17.111], [7.822, 0.463, 19.986], [2.356, 9.571, 20.311], [8.107, 3.681, 14.234], [2.258, 3.449, 15.579], [6.584, -1.012, 20.354], [1.63, 4.77, 16.068], [6.672, 0.988, 17.776], [8.575, 6.312, 14.991], [7.184, -0.296, 16.344]]}, "run_times": ["melt and quench of 2 cells with the learned potential PET-MAD, 64 runs (174 atoms): 2,369 to 5,615 s each on 4 vCPUs (AMD EPYC, Intel Xeon).", "r²SCAN relaxation, 128 runs (174 atoms): 483 to 8,116 s each on 16 vCPUs (AMD EPYC, Intel Xeon).", "HSE06 single point, 4 runs (174 atoms): 619 to 844 s each on 16 vCPUs (AMD EPYC)."]}